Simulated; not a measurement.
{"formula": "KNd(SO4)2", "space_group": "P2_1/c", "property": "refractive index and optical absorption", "method": {"name": "r²SCAN by independent particles, moved to HSE06's gap, without excitons, local fields, phonons or spin–orbit coupling", "program": "our DFT code", "known_error": "We have no test with 4f electrons held in the core, and in our tests on 54 other crystals with direct gaps over 1.2 eV, it missed the refractive index measured below the gap by 3% on average."}, "notes": ["The 4f electrons of Nd are held in the core, so every transition from or to them is missing, and the real crystal can absorb light below these onsets.", "The onsets share the error of HSE06's gap. In our tests on 19 crystals other than halides to which it gave over 6 eV, HSE06 missed the measured gap, mostly an edge of absorption, by 0.65 eV on average, and was usually too narrow.", "Coordinates of k are in the reciprocal axes of the conventional cell.", "The remaining notes are on the crystal's structure and ground state.", "Nd is calculated as trivalent, with its 4f electrons held in the core, so their moment and levels are left out. Its PAW file is pslibrary's, regenerated with an added f projector that was set by agreement with VASP.", "The gap in r²SCAN is usually too narrow, but the 4f levels that are left out, above all Pr's and Tb's, can really lie inside a wide gap, and make the real one narrower still."], "values": {"refractive_index_at_long_wavelengths": 1.65, "electronic_permittivity": 2.71, "refractive_index_at_589_nm": 1.66, "refractive_index_at_589_nm_by_polarisation": {"along b": 1.64, "at 30° from a": 1.65, "at 33° from c": 1.69}, "birefringence_at_long_wavelengths": 0.045, "birefringence_at_589_nm": 0.048, "abbe_number": 72, "onset_of_direct_absorption_at_1_per_μm_eV": 7.55, "onset_above_band_gap_eV": 0.05, "onset_of_direct_absorption_at_10_per_μm_eV": 7.95, "direct_absorption_at_589_nm_per_μm": 0, "efficiency_of_an_ideal_solar_cell_0.5_μm_thick_by_direct_absorption_percent": 0.0}, "structure": {"cell": {"a": 8.568, "b": 7.186, "c": 10.7, "beta": 92.56}, "sites": [["K", "4e", 0.0638, 0.1469, 0.3437], ["Nd", "4e", 0.442, 0.6695, 0.6507], ["S", "4e", 0.2223, 0.6572, 0.4089], ["S", "4e", 0.3135, 0.1661, 0.6092], ["O", "4e", 0.1017, 0.5276, 0.3686], ["O", "4e", 0.1462, 0.1419, 0.6069], ["O", "4e", 0.1939, 0.7489, 0.5302], ["O", "4e", 0.2476, 0.6988, 0.8119], ["O", "4e", 0.3604, 0.1667, 0.188], ["O", "4e", 0.3709, 0.179, 0.482], ["O", "4e", 0.3756, 0.558, 0.437], ["O", "4e", 0.4004, 0.0107, 0.6767]], "relaxed_in": "r²SCAN", "starting_structure": "a measured one from the Crystallography Open Database"}, "ground_state": {"method": "r²SCAN", "program": "our DFT code", "energy_above_hull_meV_per_atom": 0, "magnetic_order_without_4f_moments": "none"}, "notes_on_the_results": {"notes": ["Every transition is moved up by 1.22 eV, which makes the least direct gap 7.54 eV, as in HSE06. The band gap in HSE06 is 7.50 eV, and without phonons nothing is absorbed between the two.", "The transition across r²SCAN's least direct gap, at a point near k = (0, 0.25, 0), is weak: its Kane energy 2|p|²/m is 0.01 eV, as a mean over polarisations. The first transition at that point whose mean Kane energy is 1 eV or more lies 0.98 eV higher.", "The polarisations' onsets lie close together: their spread, from where one reaches 1 per μm to where all do, is 0.03 eV.", "Up to 15 eV, the mean ε₂, smoothed by 0.1 eV, has peaks of 2.4 at 9.0 eV, 3.7 at 11.8 eV and 2.9 at 14.4 eV."]}, "run_times": {"this_property": ["Our DFT code, HSE06 single point with band energies (48 atoms, 12 k-points, bands at 8 k-points): 7.2 min on 32 vCPUs (AMD EPYC).", "Our DFT code, r²SCAN single point with independent-particle optics (48 atoms, 32 k-points, 16-point k-mesh for the optics, 331 bands, k·p interpolation between the k-points): 64 s on 16 vCPUs (AMD EPYC).", "Our DFT code, r²SCAN single point with independent-particle optics (48 atoms, 32 k-points, 1 k-point for the optics, 117 empty bands): 30 s on 16 vCPUs (AMD EPYC).", "Together these used 4.2 vCPU-hours."]}}